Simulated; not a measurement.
{"formula": "Ca2Rh4Ga3Sn", "space_group": "P-4m2", "property": "orbital make-up of the electronic states", "method": {"name": "r²SCAN, with Löwdin's projections of the states", "program": "our DFT code", "known_error": "In our tests on 61 crystals, our DFT code and VASP agreed within 0.05 eV on a centre and 1 point on a share nine times in ten, but another choice of orbitals often changes a share by 10 to 60% of itself, and typically moves a centre by 0.1 eV, or by 0.3 for an early metal's d and 0.7 for a metal's p."}, "notes": ["Our DFT code projects the states on free atoms' orbitals, made orthogonal by Löwdin's method, and our own script averages over energy, so counts and shares are approximate.", "A shell's centre is the mean energy of the middle 80% of its filled states, over all its element's atoms, and its marks are the means around their 10% and 90% points. Its count includes its share of the bonds, so a formally empty shell has one too.", "Energies are from the Fermi level, and states are counted down to −12 eV, or −17 for Ga 4s, Ga 4p, Sn 5s and Sn 5p. A shell may have gaps between its marks, so its centre is a mean and needn't be a level. Weight in a distant band can pull a mark far out, and the centre too.", "Densities of states are of both spins, and are converged to about 5%, except beside narrow peaks and in dips. Those at the Fermi level are averaged over about 0.1 eV, so beside a steep edge they take in its tail.", "The rest of the states lies in shells that aren't named, such as most elements' outer s, or in no orbital, as between the atoms. Most metals' empty p shells aren't projected on, so their neighbours' counts and shares take in part of that weight.", "The empty d shell of Ca is projected on for the shares, and not for the counts.", "The d shell of Ca is wide enough to take in part of the neighbours' states, so its weight at the Fermi level can be too high.", "These states are calculated without spin–orbit coupling, which would split Sn 5p."], "values": {"filled_shells": {"Rh 4d": {"electrons_per_atom": 8.6, "centre_eV": -2.37, "lower_mark_eV": -4.1, "upper_mark_eV": -1.2}, "Ga 4s": {"electrons_per_atom": 1.3, "centre_eV": -6.74, "lower_mark_eV": -8.2, "upper_mark_eV": -2.9}, "Ga 4p": {"electrons_per_atom": 2.2, "centre_eV": -2.94, "lower_mark_eV": -5.4, "upper_mark_eV": -0.7}, "Sn 5s": {"electrons_per_atom": 1.3, "centre_eV": -8.05, "lower_mark_eV": -9.7, "upper_mark_eV": -3.3}, "Sn 5p": {"electrons_per_atom": 2.6, "centre_eV": -3.54, "lower_mark_eV": -6.7, "upper_mark_eV": -0.8}}, "states_at_the_fermi_level_per_eV_per_atom": 0.46, "mean_states_per_eV_per_atom_in_ranges_from_the_fermi_level": {"−1.5 to 0 eV": 0.57, "−0.3 to 0 eV": 0.39, "0 to 0.3 eV": 0.43, "0 to 1.5 eV": 0.45}, "shares_at_the_fermi_level_percent": {"Rh 4d": 37, "Ga 4p": 28, "Ca 3d": 11, "Sn 5p": 10, "Ga 4s": 4, "Sn 5s": 1, "the rest": 9}, "states_at_the_fermi_level_per_eV_per_atom_of_its_element": {"Ca 3d": 0.27, "Rh 4d": 0.43, "Ga 4s": 0.061, "Ga 4p": 0.43, "Sn 5s": 0.063, "Sn 5p": 0.45}}, "structure": {"cell": {"a": 4.342, "c": 10.012}, "sites": [["Ca", "2g", 0, 0.5, 0.2288], ["Rh", "1a", 0, 0, 0], ["Rh", "1b", 0.5, 0.5, 0], ["Rh", "2g", 0, 0.5, 0.637], ["Ga", "1c", 0.5, 0.5, 0.5], ["Ga", "2g", 0, 0.5, 0.8829], ["Sn", "1d", 0, 0, 0.5]], "relaxed_in": "r²SCAN", "starting_structure": "a calculated one from the Alexandria database"}, "ground_state": {"method": "r²SCAN", "program": "our DFT code", "energy_above_hull_meV_per_atom": 40, "magnetic_order": "none"}, "notes_on_the_results": {"notes": ["Within 1.5 eV of the Fermi level the density of states, per eV and atom and averaged over about 0.1 eV, is highest (1.18) at the lower end of that range. Within 1.5 eV of the Fermi level it is lowest (0.31) at +0.65 eV."]}, "run_times": {"this_property": ["Our DFT code, r²SCAN single point with density of states, 2 runs (10 atoms, 256 k-points, 1,575-point k-mesh for the density of states): 32 to 34 s each on 16 vCPUs (AMD EPYC).", "Of these, the runs added for the analysis of the shells (methods run: r²SCAN) used 8.5 vCPU-minutes.", "Of these, the runs added for the analysis of the Fermi level (methods run: r²SCAN) used 9.1 vCPU-minutes.", "A calculation may also rest on runs that weren't added for it."]}}